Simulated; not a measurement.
{"formula": "Mo2GaB", "space_group": "P6_3/mmc", "property": "optical response and colour of a metal", "method": {"name": "r²SCAN", "program": "dft", "known_error": "In our tests on 21 metals, its reflectance near 633 nm missed the measured one by 4 percentage points in the median, but by 19 to 28 in copper, TiN and AuAl₂, and in an earlier test by 38 in VN."}, "notes": ["The spectrum is that of independent particles, without local fields or spin–orbit coupling. The free electrons' damping isn't calculated, but taken as 0.1 eV. The transitions between bands are smeared by 0.1 eV, and their lifetimes, which would smooth peaks and dips, are left out.", "A reflectance is a flat surface's at normal incidence, and the colour is that of its mirror reflection in daylight. They and ε are means over polarisations. The film is free-standing and has that mean ε, and the sunlight is AM1.5G. The sphere is far smaller than the wavelength, and a value for a range is a mean over photon energy. The dip is the lowest clear local minimum from 390 to 750 nm, and its place is only rough.", "The lowest plasmon is taken as the first energy at which ε₁ rises through zero with an ε₂ under 2, or under 5 if that zero is sharp. The strongest peak of energy loss can lie far higher. Over 8 eV ε₁ often grazes zero, so the plasmon can be many eV wide, and another zero could have counted. Its energy hasn't been tested against measurement."], "values": {"unscreened_plasma_energy_of_free_electrons_eV": 4.09, "least_unscreened_plasma_energy_over_polarisations_eV": 3.4, "polarisation_of_plasmon_and_onset": "across c", "lowest_plasmon_eV": 21.76, "interband_onset_eV": null, "reflectance_percent": {"450 nm": 45, "550 nm": 43, "633 nm": 46, "650 nm": 48}, "permittivity_at_633_nm": {"ε1": 5.9, "ε2": 15}, "dip_in_reflectance": {"wavelength_nm": 580, "reflectance_percent": 42}, "interband_ε2": {"0.5 eV": 7.5, "0.75 eV": 14, "1 eV": 20, "1.25 eV": 20, "1.5 eV": 28, "2 eV": 14, "3 eV": 17, "5 eV": 12}, "colour_CIELAB": {"L*": 72, "a*": 0, "b*": -1, "C*": 1}, "sunlight_absorbed_by_an_opaque_piece_percent": 50, "daylight_through_a_10_nm_film_percent": 28, "width_of_hyperbolic_range_eV": 0.01, "absorption_of_a_small_sphere_in_water_um2_per_um3": {"400 to 700 nm": 9.4, "700 to 1350 nm": 4.2}, "mean_interband_ε2_from_800_to_2500_nm": 18}, "structure": {"cell": {"a": 3.137, "c": 12.699}, "sites": [["Mo", "4f", "1/3", "2/3", 0.5935], ["Ga", "2c", "1/3", "2/3", 0.25], ["B", "2a", 0, 0, 0]], "relaxed_in": "r²SCAN", "starting_structure": "a calculated one from the Open Quantum Materials Database"}, "ground_state": {"method": "r²SCAN", "program": "dft", "energy_above_hull_meV_per_atom": 97, "magnetic_order": "none"}, "notes_on_the_results": {"notes": ["The free electrons' plasma energy is 4.09 eV (4.4 across c and 3.4 along c). The plasmon is given for light polarised across c, where the crystal conducts best. That polarisation's ε₁ first rises through zero at 0.76 eV, but with an ε₂ of 19 that is too damped to count as a plasmon. The lowest zero that is sharp, or has little loss, is the plasmon at 21.76 eV.", "Up to 8 eV, the mean ε₂ of the transitions between bands has local peaks of 28 at 1.5 eV and 28 at 3.3 eV. For light polarised across c, the ε₂ of the transitions between bands is already over 1 at 0.3 eV, the lowest energy that is looked at, so no onset is given. A clear window, in which it stays under 1 just above the plasmon, is looked for only where the plasmon lies under 5 eV.", "Between 0.5 and 5 eV, a small sphere of it in water absorbs with its most prominent peak at 1.97 eV, where its cross-section for each volume is 10 μm² per μm³ and ε is 3.2 + 14i for the polarisation that absorbs most. By 5 eV that cross-section has risen further, to 39. The sphere's plasmon needs ε₁ near −3.5 and a small ε₂.", "From 6.27 eV to 7.29 eV, ε₁ is negative for one polarisation and positive for another, and that is the widest of several such stretches. But to count as hyperbolic it has to be larger in size than ε₂ in both, and no such range is 0.05 eV wide. Within that stretch it comes nearest at 6.86 eV, where ε is −3.9 + 11i across c and 4.1 + 12i along c."]}, "run_times": {"this_property": ["r²SCAN single point with independent-particle optics (8 atoms, 784 k-points, 103 bands, k·p interpolation between the k-points): 38 s on 4 vCPUs (AMD EPYC)."]}}